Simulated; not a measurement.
{"formula": "C13H15NO3", "space_group": "P-1", "property": "spin–orbit splittings at the band edges", "method": {"name": "r²SCAN with spin–orbit coupling", "program": "dft", "known_error": "In our tests on 11 semiconductors with no atom heavier than tellurium, r²SCAN's split-off energies were typically 5% under the measured ones (in Carrier and Wei, arXiv:cond-mat/0403409), while its gaps are usually too narrow, and its spin splittings have had only one test against measurement (Sakano et al., arXiv:1205.3005)."}, "notes": ["The bands, and so the gap, were made self-consistent with spin–orbit coupling, with no atom moved.", "The crystal has an inversion, which with time reversal keeps every level twofold, so no band's spins are split.", "Coordinates of k are in the reciprocal axes of the conventional cell.", "The remaining notes are on the crystal's structure and ground state.", "In a crystal of molecules, the gap in r²SCAN+rVV10 was typically 35 to 45% narrower than by G₀W₀ in our tests."], "structure": {"cell": {"a": 5.048, "b": 10.274, "c": 11.39, "alpha": 106.71, "beta": 102.07, "gamma": 93.82}, "sites": [["C", "2i", 0.0159, 0.23, 0.1593], ["C", "2i", 0.0221, 0.3549, 0.2742], ["C", "2i", 0.0432, 0.4921, 0.2524], ["C", "2i", 0.161, 0.4905, 0.856], ["C", "2i", 0.1719, 0.8753, 0.8331], ["C", "2i", 0.19, 0.1681, 0.5229], ["C", "2i", 0.2346, 0.5939, 0.3297], ["C", "2i", 0.227, 0.6791, 0.674], ["C", "2i", 0.3059, 0.8291, 0.7379], ["C", "2i", 0.3499, 0.0478, 0.3484], ["C", "2i", 0.4359, 0.0563, 0.8333], ["C", "2i", 0.4429, 0.7983, 0.1269], ["C", "2i", 0.4747, 0.943, 0.736], ["H", "2i", -0.0223, 0.1295, 0.4737], ["H", "2i", 0.134, 0.558, 0.9451], ["H", "2i", 0.1368, 0.3852, 0.8586], ["H", "2i", 0.2063, 0.3519, 0.3438], ["H", "2i", 0.1759, 0.651, 0.5712], ["H", "2i", 0.1948, 0.0799, 0.9645], ["H", "2i", 0.2082, 0.2738, 0.5821], ["H", "2i", 0.2457, 0.6963, 0.3208], ["H", "2i", 0.2205, 0.7893, 0.1097], ["H", "2i", 0.2645, 0.1031, 0.5795], ["H", "2i", 0.3824, 0.578, 0.4067], ["H", "2i", 0.3716, 0.5177, 0.8516], ["H", "2i", 0.3934, 0.6226, 0.7016], ["H", "2i", 0.4988, 0.2593, 0.958], ["H", "2i", 0.512, 0.7526, 0.2015], ["O", "2i", 0.1588, 0.2273, 0.083], ["O", "2i", 0.2157, 0.9432, 0.345], ["O", "2i", 0.355, 0.1703, 0.4344], ["N", "2i", 0.2549, 0.0136, 0.8908]], "relaxed_in": "r²SCAN+rVV10", "starting_structure": "a measured one from the Crystallography Open Database"}, "values": {"r²SCAN_gap_without_the_coupling_eV": 3.43, "r²SCAN_gap_with_the_coupling_eV": 3.43, "valence_top_at": "zone-boundary point k = (0.5, 0, 0)", "conduction_bottom_at": "zone-boundary point k = (0.5, 0, 0)", "valence_spin_splitting_meV": 0, "valence_spin_splitting_coefficient_α_eV_Å": 0, "conduction_spin_splitting_meV": 0, "conduction_spin_splitting_coefficient_α_eV_Å": 0}, "ground_state": {"method": "r²SCAN+rVV10", "program": "dft", "energy_above_hull_meV_per_atom": 177, "magnetic_order": "none"}, "notes_on_the_results": {"notes": ["Without the coupling, neither edge is a threefold level that lies clear of the other bands, so no split-off energy is given.", "The remaining notes are on the crystal's structure and ground state.", "Its volume ends 9% smaller than in the measured structure from which it began. The calculation leaves out thermal and zero-point expansion."]}, "run_times": {"this_property": ["r²SCAN single point, 2 runs (64 atoms): 13 s (84 k-points) and 15 s (20 k-points) on 16 vCPUs.", "r²SCAN single point with band energies, 3 runs (64 atoms, 20 k-points): from 10 s (bands at 38 k-points) to 19 s (bands at 15 k-points) on 16 vCPUs, summing to 41 s.", "r²SCAN+SOC single point with band energies (64 atoms, 20 k-points, with a search for the band edges over many further k-points): 24 s on 16 vCPUs (Intel Xeon).", "Together these used 25 vCPU-minutes."]}}